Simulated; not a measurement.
{"formula": "RuZnSn4", "space_group": "I4/mcm", "property": "Mössbauer parameters", "of": {"nucleus": "119Sn"}, "method": {"name": "r²SCAN", "program": "dft", "known_error": "In our tests its isomer shifts missed 27 measured ones by 0.12 mm/s on average, and its splittings were typically a quarter off, and too large for tin(II)."}, "notes": ["The parameters are for atoms at rest. Velocities are for the γ ray of 23.87 keV. The splitting has the sign of eQVzz, for the excited level's tabulated quadrupole moment Q of −132 mb (Stone, IAEA, INDC(NDS)-0833, 2021).", "The isomer shift is against CaSnO₃ or SnO₂, from the density at the nucleus by a straight line that is fitted to the measured shifts of 27 sites. How well it ranks similar crystals hasn't been tested.", "Spin–orbit coupling is left out, which can move the gradients at and beside Sn. In our tests it moved some heavy elements' by next to nothing, and Bi's in Bi₂Se₃ by over half.", "Where the asymmetry is near 1, the signs and Vzz's axis say little.", "The remaining notes are on the crystal's structure and ground state.", "r²SCAN puts grey tin, the reference for Sn, about 0.1 eV per atom too far below white tin, the metal (against the real difference in Mehl et al., arXiv:2010.07168). So a metal's formation energy can be about 0.1 eV too high for each Sn atom, as our fit to measured intermetallics also finds, with a wide scatter. That changes its energy above the hull only where elemental Sn is a competing phase."], "values": {"sites": {"Sn": {"isomer_shift_mm_per_s": 2.11, "quadrupole_splitting_mm_per_s": -0.52, "Vzz_1e21_V_per_m2": 5.52, "asymmetry": 0.96, "Vzz_axis": "at 82° to its shortest bond (to Ru)"}}}, "structure": {"cell": {"a": 6.781, "c": 10.928}, "sites": [["Ru", "4a", 0, 0, 0.25], ["Zn", "4c", 0, 0, 0], ["Sn", "16l", 0.1552, 0.6552, 0.1372]], "relaxed_in": "r²SCAN", "starting_structure": "a calculated one, made by putting other elements into a structure from the Materials Project or the Crystallography Open Database and relaxing it with the learned potential PET-OMat"}, "ground_state": {"method": "r²SCAN", "program": "dft", "energy_above_hull_meV_per_atom": 32, "magnetic_order": "none"}, "notes_on_the_results": {"notes": ["By Löwdin's projections, Sn's valence shell holds 1.48 s and 2.67 p electrons, of which the p orbital along the axis of Vzz holds 0.85 electrons, and the two across it 0.91 each on average. These counts move charge from anions to cations, so they compare only between sites with like neighbours, and to about 0.03 electron. In our tests an imbalance of under 0.2 electron followed the gradient poorly. In a few test crystals an s electron was worth about +3.6 mm/s of shift, and a p electron −0.4."]}, "run_times": {"this_property": ["r²SCAN single point with electric field gradients (12 atoms, 800 k-points): 11 s on 16 vCPUs (AMD EPYC).", "r²SCAN single point with electric field gradients (12 atoms, 432 k-points): 17 s on 4 vCPUs (AMD EPYC).", "r²SCAN single point (12 atoms, 432 k-points): 33 s on 4 vCPUs (AMD EPYC).", "Together these used 6.3 vCPU-minutes."]}}